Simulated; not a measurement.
{"formula": "ThOS", "space_group": "P4/nmm", "property": "a U for most anions' p and metals' d shells, and the gap", "method": {"name": "ACBN0, starting from the crystal as relaxed in r²SCAN", "program": "Octopus 16.4; Quantum ESPRESSO 7.5", "run_in": "PBEsol+U by ACBN0", "as_run": ["Octopus calculated a U, less its J, for each shell below, from its own orbitals and occupations by ACBN0, self-consistently in PBEsol, without spin or spin–orbit coupling and with no atom moved."], "by_quantity": ["band gap: PBEsol with ACBN0's U's"], "in_general": "ACBN0 gives most anions' p shells and most metals' filled or filling d shells a U, from their Hartree–Fock energy, self-consistently in PBEsol without spin–orbit coupling. Its orbitals aren't orthogonalised, which can change gaps by 1 eV. A magnet starts from its ground state's order, and its orbitals' states aren't searched. On 67 crystals, four magnetic, our tests missed measured gaps by 0.5 eV on average, and by up to 2.4. Octopus calculates the U's and the bands, and Quantum ESPRESSO checks the gap with the same U's. Our own scripts read the gaps from them."}, "notes": ["Octopus calculated a U, less its J, for each shell below, from its own orbitals and occupations by ACBN0, self-consistently in PBEsol, without spin or spin–orbit coupling and with no atom moved.", "The band edges were sought on the k-mesh, and at the ground state's own edges and nearest valleys.", "The pseudopotential of Th was made with PBE."], "values": {"band_gap_by_ACBN0_in_eV": 1.6, "mean_U_of_the_most_electronegative_anion's_p_shell_by_ACBN0_in_eV": 4.0}, "structure": {"origin_choice": 2, "cell": {"a": 3.977, "c": 6.772}, "sites": [["Th", "2c", 0.25, 0.25, 0.1995], ["O", "2a", 0.75, 0.25, 0], ["S", "2c", 0.25, 0.25, 0.6393]], "relaxed_in": "r²SCAN", "starting_structure": "a measured one from the Crystallography Open Database"}, "notes_on_the_results": {"notes": ["Hubbard U: O 2p 4.03 and S 3p 2.28 eV. No other shell gets one. A state counts towards a U by its share on that shell, so the U is smaller, often by half, where the shell's band mixes with another.", "Band gap: those U's give 1.60 eV (Quantum ESPRESSO, which checks it, gives 1.53 eV). It is direct. In plain PBEsol, on the same structure, the gap is 1.08 eV.", "The norm-conserving pseudopotential of Th is in-house."]}, "run_times": {"this_calculation": ["Octopus, PBEsol ACBN0 self-consistent DFT+U ground state with a second run without U (6 atoms, 32 k-points, 24×24×40 real-space grid): 3.0 min on 16 vCPUs (Intel Xeon)."]}}